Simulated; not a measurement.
{"formula": "MnAl6", "space_group": "Cmcm", "property": "altermagnetism and spin splitting", "method": {"name": "r²SCAN", "program": "dft", "known_error": "Its classing of a given order agreed with a second analysis for all 137 antiferromagnets in our tests, so it is as sure as the calculated order and structure."}, "notes": ["In the calculated order, spins are opposed in all of the Mn–Mn pairs at 4.43 Å and in none at 4.94 Å. The real crystal's pattern can be another.", "The remaining notes are on the crystal's structure and ground state.", "r²SCAN can give a metal moments that are too large, or that the real one lacks, and can choose the wrong order."], "structure": {"cell": {"a": 7.502, "b": 6.427, "c": 8.815}, "sites": [["Mn", "4c", 0, 0.0382, 0.25], ["Al", "8e", 0.1748, 0, 0], ["Al", "8f", 0, 0.3581, 0.1001], ["Al", "8g", 0.1835, 0.7111, 0.25]], "relaxed_in": "r²SCAN", "starting_structure": "a calculated one from the Materials Project"}, "values": {"is_altermagnet": false, "largest_spin_moment_within_a_sphere_μB": 1.63}, "ground_state": {"method": "r²SCAN", "program": "dft", "energy_above_hull_meV_per_atom": 16, "magnetic_order": "antiferromagnetic"}, "notes_on_the_results": {"notes": ["It isn't an altermagnet, since an inversion takes one spin's atoms to the other's, which makes the two spins' bands the same at every k-point. None of the orders that were searched is one."]}}